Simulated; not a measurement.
{"formula": "SrPtIn6", "space_group": "P4/mmm", "property": "surface energy and work function", "of": {"face": "(1 0 0)", "terminations": ["SrPtIn2, with 4 In at 2.35 Å beneath it as cut", "4 In, with SrPtIn2 at 2.35 Å beneath it as cut"]}, "method": {"name": "r²SCAN on a slab", "program": "dft", "known_error": "In our r²SCAN tests, work functions were 0.2 eV too low on average and up to 0.7 (37 faces of 16 crystals), and five elements' mean surface energies within 21% of measurement; compounds' are untested."}, "notes": ["The surface stress is rough: in our test on one face of a metal, it went from 0.8 to 1.9 N/m with the mesh and the thickness.", "The cut breaks 13.6 In–In (2.94 to 3.33 Å), 13.6 Sr–In (3.60 to 3.93 Å) and 4.5 Pt–In (2.80 Å) bonds per nm², for the two new faces together.", "The slab's two sides differ, so its energy and stress are their means, and any pair of numbers is in the order of the terminations.", "The slab is bare and stoichiometric. A learned potential (PET-OMat) chose its cut and starting positions, from which r²SCAN relaxed it, with its middle held. A reconstruction may have been missed, and no other thickness was tried.", "The values leave out spin–orbit coupling."], "structure": {"cell": {"a": 4.709, "c": 9.338}, "sites": [["Sr", "1a", 0, 0, 0], ["Pt", "1b", 0, 0, 0.5], ["In", "2h", 0.5, 0.5, 0.1478], ["In", "4i", 0, 0.5, 0.3371]], "relaxed_in": "r²SCAN", "starting_structure": "a calculated one from the Open Quantum Materials Database", "slab": {"atoms": 24, "thickness_A": 14.1, "surface_cell": {"a": 4.71, "b": 9.34, "gamma": 90.0}}}, "values": {"mean_surface_energy_J_per_m2": 0.69, "work_function_eV": [3.64, 4.25], "mean_tensile_surface_stress_averaged_over_directions_N_per_m": 1.4, "outer_atoms_move_out_from_slab_middle_A": [{"Sr": -0.12, "Pt": -0.15, "In": 0.22}, {"In": {"least": 0.03, "greatest": 0.19}}]}, "ground_state": {"method": "r²SCAN", "program": "dft", "energy_above_hull_meV_per_atom": 5, "magnetic_order": "none"}, "notes_on_the_results": {"notes": ["Another cut of this face gives 0.82 J/m², as the mean of its two sides.", "Another cut of this face gives 0.85 J/m²."]}, "run_times": {"this_property": ["The learned potential PET-OMat, first guess at the structure, which DFT may not use (8 atoms): 13 s on 4 vCPUs (Intel Xeon).", "The learned potential PET-OMat, screening and relaxations of candidate slabs, 3 runs (at most 112 atoms): from 35 s (1 face) to 4.5 min (12 faces) on 16 vCPUs (Intel Xeon), summing to 5.8 min.", "r²SCAN relaxation in a fixed cell, 6 runs (cell with vacuum): from 20 s (16 atoms, 64 k-points, 4 steps) to 53 s (32 atoms, 24 k-points, 5 steps) on 16 vCPUs, summing to 4.1 min.", "r²SCAN single point, 8 runs: from 18 s (8 atoms, 1,200 k-points) to 60 s (32 atoms, 60 k-points, cell with vacuum) on 16 vCPUs, summing to 5.3 min.", "r²SCAN single point, 2 runs (8 atoms, 1,008 k-points): 26 to 46 s each on 4 vCPUs (Intel Xeon).", "Together these used 4.2 vCPU-hours.", "These runs were for 6 cuts of its faces together."]}}